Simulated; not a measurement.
{"formula": "SrAg2SiSe4", "space_group": "I222", "property": "surface energy and band edges", "of": {"face": "(0 1 1)", "termination": "half a plane of Sr, with Se at 0.77 Å beneath it as cut"}, "method": {"name": "r²SCAN+rVV10 on a slab, with HSE06 for the band edges that are marked so", "program": "dft", "known_error": "In our tests on ten faces, ionisation energies were on average 0.4 eV off in HSE06 and 0.8 in r²SCAN, and up to 1.1 and 1.7 too low (MgO), and seven faces' affinities 0.3 and 0.4 eV off on average, and up to 0.9 and 1.2; the surface energy is untested."}, "notes": ["Those differ slightly, which adds to the error of any difference between the runs, and can by itself fail a check.", "The cut leaves half of one plane on each side, and a face that ends in a whole plane can have very different values.", "The cut breaks 10.7 Sr–Se (3.25 to 3.37 Å) and 5.4 Ag–Se (2.81 Å) bonds per nm², for the two new faces together.", "The slab is bare and stoichiometric. A learned potential (PET-OMat) chose its cut and starting positions, from which r²SCAN+rVV10 relaxed it, with its middle held. A reconstruction may have been missed.", "The remaining notes are on the crystal's structure and ground state.", "r²SCAN+rVV10 puts Cu's and Ag's filled d levels too high, so such a compound's gap is typically 0.6 to 1.1 eV too narrow, and can close."], "values": {"surface_energy_J_per_m2": 0.53, "ionisation_energy_eV": 3.17, "electron_affinity_eV": 2.67, "ionisation_energy_hse06_eV": 3.43, "electron_affinity_hse06_eV": 2.46, "gap_at_face_eV": 0.5, "tensile_surface_stress_averaged_over_directions_N_per_m": 0.3, "outer_atoms_move_out_from_slab_middle_A": {"Sr": -0.66}}, "structure": {"cell": {"a": 7.057, "b": 7.105, "c": 7.842}, "sites": [["Ag", "4i", 0, 0, 0.3091], ["Sr", "2b", 0.5, 0, 0], ["Si", "2d", 0, 0.5, 0], ["Se", "8k", 0.1868, 0.3097, 0.1624]], "relaxed_in": "r²SCAN+rVV10", "starting_structure": "a calculated one, made by putting other elements into a structure from the Materials Project or the Crystallography Open Database and relaxing it with the learned potential PET-OMat", "slab": {"atoms": 64, "thickness_A": 21.1, "surface_cell": {"a": 7.06, "b": 10.58, "gamma": 90.0}}}, "ground_state": {"method": "r²SCAN+rVV10", "program": "dft", "energy_above_hull_meV_per_atom": 0, "magnetic_order": "none"}, "run_times": {"this_property": ["The learned potential PET-OMat, first guess at the structure, which DFT may not use (8 atoms): 8 s on 4 vCPUs (AMD EPYC).", "The learned potential PET-OMat, screening and relaxations of candidate slabs, 3 runs (at most 128 atoms): from 48 s (1 face) to 4.6 min (12 faces) on 16 vCPUs (AMD EPYC), summing to 6.8 min.", "r²SCAN+rVV10 relaxation in a fixed cell, 2 runs (24 atoms, cell with vacuum, 5 steps): 56 s (16 k-points) and 89 s (12 k-points) on 4 vCPUs.", "r²SCAN+rVV10 relaxation in a fixed cell, 3 runs (cell with vacuum, 6 steps): from 41 s (40 atoms, 16 k-points) to 3.2 min (64 atoms, 12 k-points) on 16 vCPUs, summing to 4.6 min.", "r²SCAN+rVV10 relaxation in a fixed cell (48 atoms, 12 k-points, cell with vacuum, 7 steps): 7 s on one H100 GPU.", "r²SCAN+rVV10 single point, 8 runs: from 13 s (8 atoms, 144 k-points) to 3.5 min (48 atoms, 12 k-points, cell with vacuum) on 4 vCPUs, summing to 8.8 min.", "r²SCAN+rVV10 single point, 4 runs (cell with vacuum): from 31 s (40 atoms, 16 k-points) to 2.2 min (64 atoms, 12 k-points) on 16 vCPUs, summing to 4.2 min.", "r²SCAN+rVV10 single point with band energies, 3 runs (cell with vacuum): from 75 s (40 atoms, 16 k-points, bands at 16 k-points) to 2.5 min (64 atoms, 12 k-points, bands at 14 k-points) on 16 vCPUs (Intel Xeon), summing to 5.5 min.", "r²SCAN+rVV10 single point with band energies, 2 runs (8 atoms, bands at 1 k-point): 8 s (96 k-points) and 8 s (108 k-points) on 4 vCPUs (AMD EPYC).", "HSE06 single point (8 atoms, 96 k-points): 23 s on 16 vCPUs (AMD EPYC).", "HSE06 single point (8 atoms, 96 k-points): 18 min on 16 vCPUs (AMD EPYC).", "HSE06 single point, 3 runs (cell with vacuum): from 85 s (24 atoms, 9 k-points) to 7.8 min (48 atoms, 6 k-points) on 16 vCPUs (Intel Xeon), summing to 11 min.", "Together these used 14 vCPU-hours and 7 s of an H100.", "These runs were for 3 cuts of its faces together."]}}